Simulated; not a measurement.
{"formula": "La2AuGa3", "space_group": "Pmm2", "property": "plasma frequency and Fermi velocity", "method": {"name": "r²SCAN", "program": "The DFT code and BoltzTraP2 26.3.1", "known_error": "In our tests on 28 metals, its plasma frequencies missed the measured ones by 13% in the median and were mostly too high, most of all in the magnets Fe and FeSn, at 1.7 and 2.6 times the measured."}, "notes": ["BoltzTraP2 interpolated the bands from 4329 irreducible k-points. The sums over the Fermi surface are at 300 K, without spin–orbit coupling. The plasma frequency is Drude's, unscreened. All electrons are taken to have one mean free path λ, which isn't calculated. Correlations that make electrons heavier are left out."], "structure": {"cell": {"a": 4.339, "b": 4.344, "c": 7.713}, "sites": [["La", "1a", 0, 0, 0], ["La", "1b", 0, 0.5, 0.5044], ["Au", "1c", 0.5, 0, 0.3381], ["Ga", "1c", 0.5, 0, 0.6737], ["Ga", "1d", 0.5, 0.5, 0.1617], ["Ga", "1d", 0.5, 0.5, 0.8377]], "relaxed_in": "r²SCAN", "starting_structure": "a calculated one from the Alexandria database"}, "values": {"plasma_frequency_eV": 3.05, "rms_fermi_velocity_1e5_m_per_s": 3.66, "resistivity_times_mean_free_path_1e-16_ohm_m2": 21.0, "lowest_plasma_frequency_eV": 2.77, "highest_plasma_frequency_eV": 3.25, "resistivity_times_mean_free_path_along_best_axis_1e-16_ohm_m2": 16.6, "resistivity_times_mean_free_path_along_worst_axis_1e-16_ohm_m2": 27.2}, "ground_state": {"method": "r²SCAN", "program": "dft", "energy_above_hull_meV_per_atom": 51, "magnetic_order": "none"}, "notes_on_the_results": {"notes": ["The plasma frequency is 3.25 eV along a, 3.12 along b and 2.77 along c, with a root mean square of 3.05. On their own k-mesh, these sums have 0.64 states per eV and atom at the Fermi level.", "The resistivity times λ is 16.6 × 10⁻¹⁶ Ω m² along a, 21.9 along b and 27.2 along c, with a harmonic mean of 21.0."]}, "run_times": {"this_property": ["r²SCAN single point with band energies (6 atoms, 294 k-points, bands at 100 k-points): 22 s on 4 vCPUs (AMD EPYC).", "r²SCAN single point with band energies, 9 runs (6 atoms, 294 k-points): from 10 s (bands at 320 k-points) to 36 s (bands at 2,165 k-points) on 16 vCPUs, summing to 3.1 min.", "BoltzTraP2, band interpolation and Boltzmann transport, 4 runs (6 atoms, 6 bands): from 4 s (100 irreducible k-points) to 13 s (1,573 irreducible k-points) on 4 vCPUs (AMD EPYC), summing to 26 s.", "BoltzTraP2, band interpolation and Boltzmann transport (6 atoms, 6 bands, 4,329 irreducible k-points): 59 s on 32 vCPUs (AMD EPYC).", "Together these used 84 vCPU-minutes."]}}